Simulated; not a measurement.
{"formula": "AuPb2", "space_group": "I4/mcm", "property": "optical response and colour of a metal", "method": {"name": "r²SCAN", "program": "dft", "known_error": "In our tests on 21 metals, its reflectance near 633 nm missed the measured one by 4 percentage points in the median, but by 19 to 28 in copper, TiN and AuAl₂, and in an earlier test by 38 in VN."}, "notes": ["The spectrum is that of independent particles, without local fields or spin–orbit coupling. The free electrons' damping isn't calculated, but taken as 0.1 eV. The transitions between bands are smeared by 0.1 eV, and their lifetimes, which would smooth peaks and dips, are left out.", "A reflectance is a flat surface's at normal incidence, and the colour is that of its mirror reflection in daylight. They and ε are means over polarisations. The film is free-standing and has that mean ε, and the sunlight is AM1.5G. The sphere is far smaller than the wavelength, and a value for a range is a mean over photon energy.", "r²SCAN puts the filled d bands of Au too high, so any transitions from them begin too low, in a true metal by some tenths of an eV.", "The lowest plasmon is taken as the first energy at which ε₁ rises through zero with an ε₂ under 2, or under 5 if that zero is sharp. The strongest peak of energy loss can lie far higher. Over 8 eV ε₁ often grazes zero, so the plasmon can be many eV wide, and another zero could have counted. Its energy hasn't been tested against measurement."], "caution": "The crystal's structure or ground state is in some doubt; see the notes after the results.", "values": {"unscreened_plasma_energy_of_free_electrons_eV": 5.75, "least_unscreened_plasma_energy_over_polarisations_eV": 5.39, "polarisation_of_plasmon_and_onset": "none, as they are those of the mean ε", "lowest_plasmon_eV": 11.64, "interband_onset_eV": null, "reflectance_percent": {"450 nm": 69, "550 nm": 69, "633 nm": 66, "650 nm": 66}, "permittivity_at_633_nm": {"ε1": -8.8, "ε2": 30}, "interband_ε2": {"0.5 eV": 58, "0.75 eV": 59, "1 eV": 55, "1.25 eV": 47, "1.5 eV": 39, "2 eV": 30, "3 eV": 15, "5 eV": 4.7}, "plasmonic_quality_−ε1/ε2_at_633_nm": 0.3, "colour_CIELAB": {"L*": 86, "a*": -1, "b*": -1, "C*": 1}, "sunlight_absorbed_by_an_opaque_piece_percent": 30, "daylight_through_a_10_nm_film_percent": 14, "width_of_hyperbolic_range_eV": 0.0, "absorption_of_a_small_sphere_in_water_um2_per_um3": {"400 to 700 nm": 10, "700 to 1350 nm": 3.2}, "mean_interband_ε2_from_800_to_2500_nm": 52}, "structure": {"cell": {"a": 7.403, "c": 5.742}, "sites": [["Au", "4a", 0, 0, 0.25], ["Pb", "8h", 0.1602, 0.6602, 0]], "relaxed_in": "r²SCAN", "starting_structure": "a measured one from the Crystallography Open Database"}, "ground_state": {"method": "r²SCAN", "program": "dft", "energy_above_hull_meV_per_atom": 0, "magnetic_order": "none"}, "notes_on_the_results": {"notes": ["The free electrons' plasma energy is 5.75 eV (5.9 across c and 5.4 along c). With the transitions between bands, the lowest plasmon lies at 11.64 eV, where the mean ε₁ rises through zero and ε₂, with the free electrons' part, is 0.87.", "The mean ε₂ of the transitions between bands is already over 1 at 0.3 eV, the lowest energy that is looked at, so no onset is given. A clear window, in which it stays under 1 just above the plasmon, is looked for only where the plasmon lies under 5 eV.", "At 633 nm, depending on the polarisation, it reflects 68% across c and 63% along c, a contrast of 5 points.", "The absorption of a small sphere of it in water has no strong, clear peak between 0.5 and 5 eV, but rises to 97 μm² per μm³ by 5 eV. The sphere's plasmon needs ε₁ near −3.5 and a small ε₂.", "The remaining notes are on the crystal's structure and ground state.", "Learned potentials relaxed some other structures of this formula and put them higher, and DFT didn't calculate them, so one may still be lower."]}, "run_times": {"this_property": ["r²SCAN single point with independent-particle optics (6 atoms, 360 k-points, 44 empty bands): 6.3 min on 4 vCPUs (AMD EPYC)."]}}